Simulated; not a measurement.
{"formula": "LaMn2Ni3", "space_group": "P6/mmm", "property": "orbital make-up of the electronic states", "method": {"name": "r²SCAN, with Löwdin's projections of the states", "program": "our DFT code", "known_error": "In our tests on 61 crystals, our DFT code and VASP agreed within 0.05 eV on a centre and 1 point on a share nine times in ten, but another choice of orbitals often changes a share by 10 to 60% of itself, and typically moves a centre by 0.1 eV, or by 0.3 for an early metal's d and 0.7 for a metal's p."}, "notes": ["Our DFT code projects the states on free atoms' orbitals, made orthogonal by Löwdin's method, and our own script averages over energy, so counts and shares are approximate.", "A shell's centre is the mean energy of the middle 80% of its filled states, over all its element's atoms, and its marks are the means around their 10% and 90% points. Its count includes its share of the bonds, so a formally empty shell has one too.", "Energies are from the Fermi level, and states are counted down to −12 eV, or −17 for La 5d. A shell may have gaps between its marks, so its centre is a mean and needn't be a level. Weight in a distant band can pull a mark far out, and the centre too.", "Densities of states are of both spins, and are converged to about 5%, except beside narrow peaks and in dips. Those at the Fermi level are averaged over about 0.1 eV, so beside a steep edge they take in its tail.", "The rest of the states lies in shells that aren't named, such as most elements' outer s, or in no orbital, as between the atoms. Most metals' empty p shells aren't projected on, so their neighbours' counts and shares take in part of that weight.", "The d shell of La is wide enough to take in part of the neighbours' states, so its weight in the filled states and at the Fermi level can be too high.", "The f shell of La is empty in the free atom, so its count is mixed in from other states, and its weight in the filled states and at the Fermi level depends much on the projection.", "The remaining notes are on the crystal's structure and ground state.", "r²SCAN can give a metal moments that are too large, or that the real one lacks, and can choose the wrong order.", "r²SCAN's large moments on Mn made several metals' volumes over 5% too large in our tests."], "structure": {"cell": {"a": 5.26, "c": 3.914}, "sites": [["La", "1a", 0, 0, 0], ["Mn", "2c", "1/3", "2/3", 0], ["Ni", "3g", 0.5, 0, 0.5]], "relaxed_in": "r²SCAN", "starting_structure": "a calculated one from the Materials Project"}, "values": {"filled_shells": {"La 5d": {"electrons_per_atom": 2.5, "centre_eV": -2.67, "lower_mark_eV": -5.0, "upper_mark_eV": -0.8}, "La 4f": {"electrons_per_atom": 0.2, "centre_eV": -1.8, "lower_mark_eV": -3.7, "upper_mark_eV": -0.3}, "Mn 3d": {"electrons_per_atom": 5.6, "centre_eV": -2.78, "lower_mark_eV": -4.3, "upper_mark_eV": -1.1}, "Ni 3d": {"electrons_per_atom": 8.8, "centre_eV": -2.05, "lower_mark_eV": -3.5, "upper_mark_eV": -1.0}}, "states_at_the_fermi_level_per_eV_per_atom": 0.5, "mean_states_per_eV_per_atom_in_ranges_from_the_fermi_level": {"−1.5 to 0 eV": 1.16, "−0.3 to 0 eV": 0.48, "0 to 0.3 eV": 0.54, "0 to 1.5 eV": 0.74}, "shares_at_the_fermi_level_percent": {"Ni 3d": 36, "Mn 3d": 20, "La 5d": 14, "La 4f": 3, "the rest": 27}, "states_at_the_fermi_level_per_eV_per_atom_of_its_element": {"La 5d": 0.43, "La 4f": 0.079, "Mn 3d": 0.29, "Ni 3d": 0.36}}, "ground_state": {"method": "r²SCAN", "program": "our DFT code", "energy_above_hull_meV_per_atom": 39, "magnetic_order": "ferromagnetic"}, "notes_on_the_results": {"notes": ["Within 1.5 eV of the Fermi level the density of states, per eV and atom and averaged over about 0.1 eV, is highest (2.78) at the lower end of that range. Within 1.5 eV of the Fermi level it is lowest (0.43) at −0.35 eV."]}, "run_times": {"this_property": ["Our DFT code, r²SCAN single point with density of states (6 atoms, 576 k-points, 3,825-point k-mesh for the density of states, spin-polarised): 23 s on 16 vCPUs (AMD EPYC)."]}}